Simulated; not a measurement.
{"formula": "Mg2PtSi", "space_group": "P6_3/mmc", "property": "Seebeck coefficient against doping and temperature", "of": {"carriers": "holes"}, "method": {"name": "Boltzmann equation at a constant relaxation time, on HSE06's bands with spin–orbit coupling, as our own script fitted them to its levels and r²SCAN's", "program": "The DFT code and BoltzTraP2 26.3.1", "known_error": "In our tests on five undoped semimetals at 300 K, it had the wrong sign in two, and missed the measured coefficients by 8 to 79 μV/K, while it gave another, Fe₂VAl, a false gap of about 1 eV. In later tests with the DFT code on ScAs and WSi₂, whose bands overlap by over 1 eV, it had the right signs, and missed their small coefficients by up to 7 μV/K. Our only test on a doped crystal whose bands overlap by over 0.1 eV in r²SCAN was Cu₃SbSe₄, which is really a semiconductor, and there it missed measured coefficients by up to 370 μV/K."}, "notes": ["Each mass is that of one parabolic band with as many holes and the same conductivity or Seebeck coefficient. Those are of the holes alone, and count the undoped crystal's own among them.", "The values without an axis are for grains of all orientations side by side.", "While one sign of carrier conducts, the coefficient depends on how the relaxation time changes with energy, and not on its length. The second set of values has scattering in proportion to the density of states, which in doped crystals missed measurements by more, nearly always falling short, and sometimes had the wrong sign. Among undoped semimetals it had the measured sign in CoSi, NbP, NbAs, TaAs and ScAs, but on r²SCAN's bands not in Fe₂VAl.", "Doping only moves the Fermi level in the static crystal's bands, which is crude at 10²¹ per cm³. Phonon drag and polarons are left out, and whether the crystal can be so doped or so heated isn't calculated."], "caution": "Some of these results are doubtful; see the notes after them.", "values": {"net_doping_per_cm3": [1e+18, 1e+19, 1e+20, 1e+21], "seebeck_coefficient_microvolt_per_K": {"300 K": [1, 1, 1, 1], "600 K": [2, 2, 2, 3], "900 K": [3, 3, 3, 4]}, "seebeck_coefficient_with_scattering_by_density_of_states_microvolt_per_K": {"300 K": [10, 10, 9, 6], "600 K": [20, 20, 19, 14], "900 K": [28, 28, 27, 22]}, "seebeck_coefficient_by_axis_microvolt_per_K": {"a": {"300 K": [3, 3, 3, 2], "600 K": [5, 5, 5, 5], "900 K": [7, 7, 7, 7]}, "c": {"300 K": [-16, -16, -16, -18], "600 K": [-36, -36, -36, -35], "900 K": [-61, -61, -61, -54]}}, "conductivity_over_relaxation_time_1e18_per_ohm_m_s": {"300 K": [410, 410, 410, 410], "600 K": [410, 410, 410, 410], "900 K": [410, 410, 410, 410]}, "conductivity_over_relaxation_time_by_axis_1e18_per_ohm_m_s": {"a": {"300 K": [570, 570, 570, 590], "600 K": [570, 570, 570, 590], "900 K": [570, 570, 570, 590]}, "c": {"300 K": [80, 80, 78, 62], "600 K": [80, 80, 79, 63], "900 K": [84, 83, 82, 65]}}, "undoped_seebeck_coefficient_microvolt_per_K": {"300 K": 1, "600 K": 2, "900 K": 3}, "undoped_seebeck_coefficient_with_scattering_by_density_of_states_microvolt_per_K": {"300 K": 10, "600 K": 20, "900 K": 28}, "undoped_seebeck_coefficient_by_axis_microvolt_per_K": {"a": {"300 K": 3, "600 K": 5, "900 K": 7}, "c": {"300 K": -16, "600 K": -36, "900 K": -61}}, "undoped_conductivity_over_relaxation_time_1e18_per_ohm_m_s": {"300 K": 410, "600 K": 410, "900 K": 410}, "undoped_conductivity_over_relaxation_time_by_axis_1e18_per_ohm_m_s": {"a": {"300 K": 570, "600 K": 570, "900 K": 570}, "c": {"300 K": 80, "600 K": 80, "900 K": 84}}, "undoped_carriers_of_each_sign_per_cm3": {"300 K": 2.9e+21, "600 K": 2.9e+21, "900 K": 3e+21}, "fermi_level_below_the_valence_band_top_eV": {"300 K": [1.17, 1.17, 1.18, 1.28], "600 K": [1.17, 1.18, 1.18, 1.28], "900 K": [1.18, 1.18, 1.19, 1.28]}, "conductivity_mass_in_electron_masses": {"300 K": [0.33, 0.33, 0.33, 0.34], "600 K": [0.33, 0.33, 0.33, 0.34], "900 K": [0.33, 0.33, 0.33, 0.35]}, "seebeck_mass_in_electron_masses": {"300 K": [0.46, 0.46, 0.47, 0.47], "600 K": [0.47, 0.47, 0.47, 0.46], "900 K": [0.48, 0.48, 0.48, 0.47]}, "highest_power_factor_over_relaxation_time_1e10_W_per_m_K2_s": {"300 K": 0.099, "600 K": 0.3, "900 K": 0.6}, "doping_at_that_power_factor_per_cm3": {"300 K": 3e+20, "600 K": 1e+21, "900 K": 1e+21}, "seebeck_coefficient_at_that_power_factor_microvolt_per_K": {"300 K": 2, "600 K": 3, "900 K": 4}, "overlap_of_these_bands_eV": 2.4}, "structure": {"cell": {"a": 4.274, "c": 8.521}, "sites": [["Mg", "4f", "1/3", "2/3", 0.5848], ["Pt", "2c", "1/3", "2/3", 0.25], ["Si", "2b", 0, 0, 0.25]], "relaxed_in": "r²SCAN", "starting_structure": "a measured one from the Crystallography Open Database"}, "ground_state": {"method": "r²SCAN", "program": "dft", "energy_above_hull_meV_per_atom": 0, "magnetic_order": "none"}, "notes_on_the_results": {"notes": ["The bands are r²SCAN's, corrected by a fit to HSE06's own levels at 73 k-points. Near the edges the fit misses a point that is left out of it by about 8 meV, on average.", "The bands have an overlap of 2.40 eV, against an overlap of 2.22 eV in r²SCAN with spin–orbit coupling. A narrow gap or an overlap can change much with the method, and these results with it. HSE06 was made self-consistent on a thin k-mesh, which can widen a narrow gap by about 0.05 eV.", "Within 0.3 eV of their top, the valence bands have maxima at a point near k = (0, 0, 0.42) (2 valleys). Here k is in the reciprocal axes of the conventional cell. Near the valence band's top the fit misses one of HSE06's own levels by 49 meV, so a valley there may be only the fit's, and the holes' masses and coefficients may be well off. Valleys with a barrier of under 15 meV between them count as one.", "BoltzTraP2 interpolated the bands from 713 k-points that symmetry leaves distinct, and misses further points in and around the overlap by about 5 meV.", "If the real crystal has a gap, even HSE06 may leave it too narrow or closed, since the structure was relaxed without one, which can move the bonds that set it.", "The undoped crystal's own electrons and holes change the coefficient by 10 μV/K or more up to 10²¹ per cm³ at 300 K, up to 10²¹ at 600 K and up to 10²¹ at 900 K, and the second set's often at heavier doping and lower temperature too. Those values hang on the overlap, and on giving electrons and holes the same relaxation time.", "The undoped values hang on the overlap, and the coefficient above all on the assumption that electrons and holes have the same relaxation time.", "The highest power factor is sought among the dopings of 10¹⁷ to 10²¹ per cm³ that give the coefficient the carriers' own sign, and leave the Fermi level within 0.5 eV of the overlap. At 600 and 900 K it is still rising at one of those limits. At 300, 600 and 900 K its coefficient is under 100 μV/K in size, so the carriers' own conduction of heat would leave a poor thermoelectric."]}, "run_times": {"this_property": ["r²SCAN+SOC single point with band energies, 10 runs (8 atoms, 500 k-points): from 8 s (bands at 8 k-points) to 24 s (bands at 122 k-points) on 16 vCPUs (AMD EPYC), summing to 2.8 min.", "Gaussian-process model of a hybrid's correction to the bands, 4 runs: 1 to 2 s each on 4 vCPUs (Intel Xeon), summing to 5 s.", "HSE06+SOC single point with band energies, 3 runs (8 atoms, 32 k-points, light settings): from 3.4 min (bands at 20 k-points) to 5.1 min (bands at 25 k-points) on 16 vCPUs (AMD EPYC), summing to 12 min.", "BoltzTraP2, band interpolation and Boltzmann transport (8 atoms, 9 bands, 713 irreducible k-points): 50 s on 4 vCPUs (Intel Xeon).", "BoltzTraP2, band interpolation and search for valleys (8 atoms, 9 bands, 713 irreducible k-points): 39 s on 4 vCPUs (Intel Xeon).", "Together these used 4.1 vCPU-hours."]}}